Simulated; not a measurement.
{"formula": "NH4NaMnP2O7·3H2O", "space_group": "Cc", "property": "surface energy and band edges", "of": {"face": "(1 1 1)", "terminations": ["H, with O (out of HPO) at 0.47 Å, H (out of HO) at 0.99 Å, H2Na (out of H2NaMn2) at 1.76 Å, H (out of HO) at 1.98 Å, NHO2 (out of NH2O2) at 2.30 Å and H at 2.50 Å beneath it as cut", "H (out of NH2O2), with O (out of HO) at 0.31 Å, 2 Mn (out of H2NaMn2) at 0.57 Å, O at 0.71 Å, 2 O at 0.81 Å, O at 1.04 Å, H at 1.15 Å, O (out of HO) at 1.25 Å, PO at 1.40 Å, O at 1.51 Å, P at 1.71 Å, HP (out of HPO) at 1.85 Å, HO2 at 2.00 Å, NaO at 2.15 Å and H at 2.40 Å beneath it as cut"]}, "method": {"name": "r²SCAN+U (U = 1.7 eV on Mn) on a slab", "program": "dft"}, "notes": ["The cut isn't flat, but goes round some atoms.", "The slab's two sides differ, so its energy and stress are their means, and any pair of numbers is in the order of the terminations.", "With a U, the d or f electrons at a face may have several states, and no other was sought.", "The slab is bare and stoichiometric. A learned potential (PET-OMat) chose its cut.", "The remaining notes are on the crystal's structure and ground state.", "In our tests on oxides of divalent Mn or Ni, the gap in r²SCAN with a U was mostly too narrow, by up to 1.8 eV.", "r²SCAN+U can choose the wrong magnetic order, or give one to a crystal that really has none."], "caution": "Some of these results are doubtful; see the notes after them.", "structure": {"cell": {"a": 10.067, "b": 16.268, "c": 5.575, "beta": 103.93}, "sites": [["Na", "4a", 0.0053, 0.0606, 0.0015], ["Mn", "4a", 0.0378, 0.2569, 0.7725], ["P", "4a", 0.3312, 0.3727, 0.9028], ["P", "4a", 0.3508, 0.2123, 0.6939], ["O", "4a", 0.1506, 0.1811, 0.0989], ["O", "4a", 0.1553, 0.0375, 0.7353], ["O", "4a", 0.1764, 0.3605, 0.8579], ["O", "4a", 0.1958, 0.2023, 0.5991], ["O", "4a", 0.3646, 0.4559, 0.8134], ["O", "4a", 0.3819, 0.3096, 0.7132], ["O", "4a", 0.405, 0.038, 0.2492], ["O", "4a", 0.403, 0.177, 0.9538], ["O", "4a", 0.4085, 0.3488, 0.1619], ["O", "4a", 0.4285, 0.1806, 0.5111], ["N", "4a", 0.1418, 0.4356, 0.3189], ["H", "4a", 0.0552, 0.4724, 0.2898], ["H", "4a", 0.1476, 0.4018, 0.4763], ["H", "4a", 0.1355, 0.3971, 0.1696], ["H", "4a", 0.1581, 0.0915, 0.6617], ["H", "4a", 0.1591, 0.1949, 0.2738], ["H", "4a", 0.2441, 0.1757, 0.08], ["H", "4a", 0.2279, 0.4728, 0.3381], ["H", "4a", 0.2429, 0.0119, 0.7349], ["H", "4a", 0.3958, 0.0691, 0.0966], ["H", "4a", 0.4133, 0.0831, 0.3698]], "relaxed_in": "r²SCAN+U (U = 1.7 eV on Mn)", "starting_structure": "a measured one from the Crystallography Open Database", "slab": {"atoms": 250, "thickness_A": 20.8, "surface_cell": {"a": 9.57, "b": 11.67, "gamma": 72.2}}}, "values": {"mean_surface_energy_J_per_m2": null, "ionisation_energy_eV": null, "electron_affinity_eV": null}, "ground_state": {"method": "r²SCAN+U", "program": "dft", "energy_above_hull_meV_per_atom": 0, "magnetic_order": "antiferromagnetic"}, "notes_on_the_results": {"notes": ["As cut, the slab has an electric field inside, from a polar cut or from charge that passes between its sides, and it wasn't relaxed. Another termination of this face needn't have one. Such a field tilts a slab's levels, and makes its energy depend on its thickness. So its figures are unreliable, and none is given as a value.", "The cut breaks 4.7 Na–O (2.39 to 2.85 Å) and 3.8 Mn–O (2.15 to 2.23 Å) bonds per nm², besides 10.4 H···O (1.76 to 2.18 Å) hydrogen bonds, for the two new faces together."], "on_the_method": {"known_error": "None applies, since it gives no value."}}, "run_times": {"this_property": ["The learned potential PET-OMat, first guess at the structure, which DFT may not use (50 atoms): 18 s on 4 vCPUs (Intel Xeon).", "The learned potential PET-OMat, screening and relaxations of candidate slabs, 10 runs: from 7 s (at most 96 atoms) to 39 min (at most 200 atoms, 13 faces) on 16 vCPUs, summing to 87 min.", "r²SCAN+U relaxation in a fixed cell, 2 runs (6 k-points, spin-polarised, cell with vacuum, 10 steps): 89 s (100 atoms) and 2.9 min (150 atoms) on 16 vCPUs (AMD EPYC).", "r²SCAN+U single point, 20 runs (spin-polarised): from 16 s (50 atoms, 24 k-points) to 14 min (150 atoms, 36 k-points, cell with vacuum) on 16 vCPUs, summing to 75 min.", "r²SCAN+U single point, 3 runs (250 atoms, spin-polarised, cell with vacuum): from 17 min to 25 min (both of those: 36 k-points) on 32 vCPUs, summing to 62 min.", "r²SCAN+U single point with band energies, 3 runs (spin-polarised): from 17 s (50 atoms, 16 k-points, bands at 1 k-point) to 3.5 min (150 atoms, 8 k-points, bands at 22 k-points, cell with vacuum) on 16 vCPUs (AMD EPYC), summing to 4.2 min.", "HSE06 single point, 2 runs (spin-polarised): 57 s (50 atoms, 16 k-points) and 3.5 min (100 atoms, 6 k-points, cell with vacuum) on 16 vCPUs (AMD EPYC).", "Together these used 80 vCPU-hours.", "These runs were for 7 cuts of its faces together."]}}